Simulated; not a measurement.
{"formula": "TmY2N3", "space_group": "P-3m1", "property": "effective masses", "method": {"name": "r²SCAN without spin–orbit coupling or phonons, as the bare bands' conductivity masses, averaged over each edge's carriers at 300 K", "program": "Our DFT code and BoltzTraP2 26.3.1"}, "notes": ["A carrier's mass is the harmonic mean over directions.", "The distance to the next band is the least at one k-point, among the states within 0.1 eV of the edge.", "Real 4f levels, which are left out, can lie within the gap, and then take the place of a band edge.", "The remaining notes are on the crystal's structure and ground state.", "Tm is calculated as trivalent, with its 4f electrons held in the core, so their moment and levels are left out. Its PAW file is pslibrary's, regenerated with an added f projector that was set by agreement with VASP.", "Tm's empty 4f level may really lie below the conduction band, and narrow the gap."], "caution": "Some of these results are doubtful; see the notes after them.", "structure": {"cell": {"a": 3.435, "c": 8.415}, "sites": [["Tm", "1a", 0, 0, 0], ["Y", "2d", "1/3", "2/3", 0.3314], ["N", "1b", 0, 0, 0.5], ["N", "2d", "1/3", "2/3", 0.8375]], "relaxed_in": "r²SCAN", "starting_structure": "a calculated one from the Open Quantum Materials Database"}, "values": {"electron_mass_mₑ": 0.22, "electron_density_of_states_mass_mₑ": 0.63, "effective_density_of_conduction_states_at_300_K_per_cm3": 1.3e+19, "conduction_bottom_at": "M", "distance_to_the_next_conduction_band_eV": 3.34, "hole_mass_mₑ": 0.5, "hole_masses_by_direction_mₑ": {"in the ab plane": 0.5, "along c": 0.51}, "hole_density_of_states_mass_mₑ": 1.2, "effective_density_of_valence_states_at_300_K_per_cm3": 3.4e+19, "valence_top_at": "Γ", "distance_to_the_next_valence_band_eV": 0.0}, "ground_state": {"method": "r²SCAN", "program": "our DFT code", "energy_above_hull_meV_per_atom": 5, "magnetic_order_without_4f_moments": "none"}, "notes_on_the_results": {"notes": ["Three bands meet at the valence top, to within 5 meV.", "The gap of these bands, 0.55 eV, is well under HSE06's, 1.06, so a light band's mass is probably too light.", "The remaining notes are on the crystal's structure and ground state.", "At its size, the gap in r²SCAN is typically 20 to 40% too narrow, by our tests, and can be under half the real one."], "on_the_method": {"known_error": "These bands' gap is far from HSE06's, which our tests don't cover, and a light band's mass can then be off by a factor of two or more."}}, "run_times": {"this_property": ["Our DFT code, r²SCAN single point with band energies, 6 runs (6 atoms, 243 k-points): from 10 s (bands at 69 k-points) to 15 s (bands at 320 k-points) on 4 vCPUs (Intel Xeon), summing to 74 s.", "BoltzTraP2, band interpolation and Boltzmann transport (6 atoms, 4 bands, 743 irreducible k-points): 53 s on 4 vCPUs (AMD EPYC).", "Together these used 8.5 vCPU-minutes."]}}